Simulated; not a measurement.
{"formula": "Pd8Cu2Ag", "space_group": "C2/m", "property": "relaxed structure and formation energy", "method": {"name": "r²SCAN", "program": "dft", "known_error": "On alloys and other crystals with few anions or none in our tests, it missed measured formation enthalpies by 0.05 eV per atom and volumes by 1.5% on average. Its competing phases and elements may have used any of our builds. Put on one zero, their energies agreed within 0.13 meV per atom in nine of ten, but about one magnetic run in fifty ended in another state."}, "notes": ["A learned potential took the relaxation's first steps, and DFT finished it. No distortion of lower symmetry was looked for, except any that an order of spins or orbitals brings, so the crystal may be unstable against one.", "The hull is built from a list of measured and predicted phases of these elements, in the same method. Most of those were relaxed by a learned potential and then loosely by DFT, which in a few left the potential's cell as it was.", "In our tests the cohesive energies of 22 transition metals missed by 0.4 eV per atom on average, and a compound carries its elements' errors in proportion.", "The states at the Fermi level are averaged over about 0.1 eV.", "A label such as Pd1 counts that element's sites, in the structure's order.", "The formation energy is relative to fcc Pd (ferromagnetic in r²SCAN, unlike the real metal; the moments lower that metal by about 10 meV per Pd atom), fcc Cu and fcc Ag.", "Our list of phases has no other structure of this formula, so none was compared."], "caution": "Some of these results are doubtful; see the notes after them.", "values": {"formation_energy_eV_per_atom": -0.044, "energy_above_hull_meV_per_atom": 15, "cohesive_energy_eV_per_atom": 3.99, "band_gap_eV": 0.0, "states_at_fermi_level_per_eV_per_atom": 1.11, "unenhanced_sommerfeld_coefficient_mJ_per_K2_per_mol_of_atoms": 2.6, "density_g_per_cm3": 11.27, "volume_Å3_per_atom": 14.55, "magnetic_order": "ferromagnetic", "kind_of_order_is_decided_in_this_method": false, "net_moment_μB_per_formula_unit": 0.56, "dimensions_of_bonding": 3, "is_polar": false, "nearest_neighbours_Å": {"Pd–Cu": 2.64, "Pd–Pd": 2.67, "Pd–Ag": 2.77}, "neighbours": {"Pd1": "3 Cu (2 at 2.66 and 1 at 2.68 Å), 8 Pd at 2.71 to 2.88 Å and 1 Ag at 2.81 Å [cuboctahedron]", "Pd2": "8 Pd at 2.67 to 2.79 Å, 3 Cu (1 at 2.72 and 2 at 2.77 Å) and 1 Ag at 2.77 Å [cuboctahedron]", "Pd3": "3 Cu at 2.64 Å, 7 Pd at 2.71 to 2.87 Å and 2 Ag at 2.79 Å [cuboctahedron]", "Pd4": "1 Cu at 2.71 Å, 9 Pd at 2.71 to 2.87 Å and 2 Ag at 2.78 Å [cuboctahedron]", "Cu": "10 Pd at 2.64 to 2.77 Å and 2 Cu at 2.74 Å [cuboctahedron]", "Ag": "12 Pd at 2.77 to 2.81 Å [cuboctahedron]"}, "shortest_distances_of_other_pairs_Å": {"Cu–Ag": 3.83, "Ag–Ag": 3.84}, "lowest_mixture_of_other_formulas": [{"formula": "Pd", "share_of_atoms": 0.455}, {"formula": "PdCu", "space_group": "Pm-3m", "share_of_atoms": 0.364, "formation_energy_eV_per_atom": -0.124, "structure_is_from": "the Materials Project"}, {"formula": "PdAg", "space_group": "R-3m", "share_of_atoms": 0.182, "formation_energy_eV_per_atom": -0.076, "structure_is_from": "the Materials Project"}], "energy_above_that_mixture_meV_per_atom": 15}, "structure": {"cell": {"a": 13.965, "b": 3.843, "c": 6.219, "beta": 106.42}, "sites": [["Pd", "4i", 0.097, 0, 0.4615], ["Pd", "4i", 0.184, 0, 0.9137], ["Pd", "4i", 0.3573, 0, 0.8001], ["Pd", "4i", 0.4508, 0, 0.2745], ["Cu", "4i", 0.2719, 0, 0.3638], ["Ag", "2a", 0, 0, 0]], "relaxed_in": "r²SCAN", "before_relaxation": {"source": "a calculated one from the Alexandria database", "space_group": "C2/m", "cell": {"a": 14.127, "b": 3.894, "c": 6.284, "beta": 106.24}, "sites": [["Pd", "4i", 0.0967, 0, 0.4612], ["Pd", "4i", 0.1841, 0, 0.9133], ["Pd", "4i", 0.3577, 0, 0.8014], ["Pd", "4i", 0.4511, 0, 0.2752], ["Cu", "4i", 0.2721, 0, 0.364], ["Ag", "2a", 0, 0, 0]]}}, "notes_on_the_results": {"notes": ["The magnetic order is undecided, since the lowest states are too close to rank with confidence. DFT often gives a metal weak moments that the real one lacks, so this one's may not be real."]}, "run_times": {"relaxation_and_ground_state": ["The learned potential PET-MAD, first guess at the structure, which DFT may not use (11 atoms): 14 s on 4 vCPUs (AMD EPYC).", "r²SCAN single point, 2 runs (11 atoms): 26 s (225 k-points, light settings) and 30 s (72 k-points, spin-polarised) on 4 vCPUs (Intel Xeon).", "r²SCAN single point, 11 runs (11 atoms): from 12 s (225 k-points, spin-polarised, light settings) to 40 s (600 k-points, spin-polarised) on 16 vCPUs, summing to 3.6 min.", "r²SCAN relaxation, 4 runs (11 atoms): from 31 s (240 k-points, spin-polarised, 5 steps) to 81 s (600 k-points, spin-polarised, 4 steps) on 16 vCPUs, summing to 3.5 min.", "r²SCAN single point with band energies (11 atoms, 600 k-points, bands at 404 k-points, spin-polarised): 41 s on 16 vCPUs (AMD EPYC).", "Together these used 2.1 vCPU-hours."]}}